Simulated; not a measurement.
{"formula": "La3Ga", "space_group": "Pm-3m", "property": "relaxed structure and formation energy", "method": {"name": "r²SCAN", "program": "dft", "known_error": "On alloys and other crystals with few anions or none in our tests, it missed measured formation enthalpies by 0.05 eV per atom and volumes by 1.5% on average."}, "notes": ["A learned potential took the relaxation's first steps, and DFT finished it. No distortion of lower symmetry was looked for, except any that an order of spins or orbitals brings, so the crystal may be unstable against one.", "The hull is built from a list of measured and predicted phases of these elements, in the same method. Most of those were relaxed by a learned potential and then loosely by DFT, which in a few left the potential's cell as it was.", "The states at the Fermi level are averaged over about 0.1 eV.", "The formation energy is relative to double hcp La and α-Ga.", "A real form can lie above another if it is made at high pressure or temperature. DFT can also misrank two forms, as r²SCAN puts rutile above anatase, and hcp Co above bcc."], "structure": {"cell": {"a": 4.933}, "sites": [["La", "3c", 0, 0.5, 0.5], ["Ga", "1a", 0, 0, 0]], "relaxed_in": "r²SCAN", "before_relaxation": {"source": "a calculated one from the Materials Project", "space_group": "Pm-3m", "cell": {"a": 4.931}, "sites": [["La", "3c", 0, 0.5, 0.5], ["Ga", "1a", 0, 0, 0]]}}, "values": {"formation_energy_eV_per_atom": -0.309, "energy_above_hull_meV_per_atom": 72, "cohesive_energy_eV_per_atom": 3.97, "band_gap_eV": 0.0, "states_at_fermi_level_per_eV_per_atom": 1.44, "unenhanced_sommerfeld_coefficient_mJ_per_K2_per_mol_of_atoms": 3.38, "density_g_per_cm3": 6.73, "volume_Å3_per_atom": 30.02, "magnetic_order": "none", "list_of_orders": [{"order": "parallel spins", "energy_meV_per_magnetic_atom": -1.3}, {"order": "no moments", "energy_meV_per_magnetic_atom": 0}], "dimensions_of_bonding": 3, "is_polar": false, "nearest_neighbours_Å": {"La–Ga": 3.49, "La–La": 3.49}, "neighbours": {"La": "8 La at 3.49 Å and 4 Ga at 3.49 Å [cuboctahedron]", "Ga": "12 La at 3.49 Å [cuboctahedron]"}, "lowest_mixture_of_other_formulas": [{"formula": "La9Ga4", "space_group": "I4/m", "share_of_atoms": 0.812, "formation_energy_eV_per_atom": -0.458, "structure_is_by_analogy": true}, {"formula": "La", "share_of_atoms": 0.188}], "energy_above_that_mixture_meV_per_atom": 64}, "measured": ["Measured: band gap 0 eV (Cu3Au type, a metal, no gap)."], "notes_on_the_results": {"notes": ["The crystal lies 72 meV per atom above another structure of this formula, one from our own calculations in space group P2_1/c. That structure has a formation energy of −0.380 eV per atom and 31.0 Å³ per atom, and is listed with 16 atoms in its primitive cell. On its own mesh of k-points, that structure's gap is zero in r²SCAN.", "The relaxed crystal is itself among the listed phases, one from the Materials Project, and the Materials Project or the COD lists a sample in its space group.", "This is the lowest state found from six collinear starts. The list's distances and energies, per La, are from rougher runs with fewer k-points, on the structure relaxed from parallel spins. With the two compared states relaxed and with the full k-points, the lowest of them loses its moments."]}, "run_times": {"relaxation_and_ground_state": ["r²SCAN single point, 13 runs: from 2 s (4 atoms, 256 k-points, light settings) to 63 s (8 atoms, 128 k-points, spin-polarised, light settings) on 4 vCPUs (AMD EPYC), summing to 5.4 min.", "r²SCAN relaxation, 3 runs (4 atoms): from 20 s (2,048 k-points, 3 steps) to 68 s (500 k-points, spin-polarised, 4 steps) on 4 vCPUs (AMD EPYC), summing to 2.1 min.", "r²SCAN relaxation, 2 runs (4 atoms, 2,048 k-points, spin-polarised, 3 steps): 23 to 26 s each on 16 vCPUs (AMD EPYC).", "r²SCAN single point with band energies (4 atoms, 500 k-points, bands at 100 k-points): 7 s on 4 vCPUs (AMD EPYC).", "Together these used 44 vCPU-minutes."]}}